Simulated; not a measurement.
{"formula": "Ag3Sn", "space_group": "P-6m2", "property": "orbital make-up of the electronic states", "method": {"name": "r²SCAN, with Löwdin's projections of the states", "program": "our DFT code", "known_error": "In our tests on 61 crystals, our DFT code and VASP agreed within 0.05 eV on a centre and 1 point on a share nine times in ten, but another choice of orbitals often changes a share by 10 to 60% of itself, and typically moves a centre by 0.1 eV, or by 0.3 for an early metal's d and 0.7 for a metal's p."}, "notes": ["Our DFT code projects the states on free atoms' orbitals, made orthogonal by Löwdin's method, and our own script averages over energy, so counts and shares are approximate.", "A shell's centre is the mean energy of the middle 80% of its filled states, over all its element's atoms, and its marks are the means around their 10% and 90% points. Its count includes its share of the bonds, so a formally empty shell has one too.", "Energies are from the Fermi level, and states are counted down to −12 eV, or −17 for Sn 5s and Sn 5p. A shell may have gaps between its marks, so its centre is a mean and needn't be a level. Weight in a distant band can pull a mark far out, and the centre too.", "Densities of states are of both spins, and are converged to about 5%, except beside narrow peaks and in dips. Those at the Fermi level are averaged over about 0.1 eV, so beside a steep edge they take in its tail.", "These states are calculated without spin–orbit coupling, which would split Sn 5p.", "The remaining notes are on the crystal's structure and ground state.", "r²SCAN puts grey tin, the reference for Sn, about 0.1 eV per atom too far below white tin, the metal (against the real difference in Mehl et al., arXiv:2010.07168). So a metal's formation energy can be about 0.1 eV too high for each Sn atom, as our fit to measured intermetallics also finds, with a wide scatter. That changes its energy above the hull only where elemental Sn is a competing phase."], "caution": "Some of these results are doubtful; see the notes after them.", "values": {"filled_shells": {"Ag 4d": {"electrons_per_atom": 9.9, "centre_eV": -4.71, "lower_mark_eV": -5.9, "upper_mark_eV": -3.5}, "Sn 5s": {"electrons_per_atom": 1.6, "centre_eV": -6.97, "lower_mark_eV": -11.0, "upper_mark_eV": -1.6}, "Sn 5p": {"electrons_per_atom": 2.7, "centre_eV": -3.87, "lower_mark_eV": -8.8, "upper_mark_eV": -0.6}}, "states_at_the_fermi_level_per_eV_per_atom": 0.32, "mean_states_per_eV_per_atom_in_ranges_from_the_fermi_level": {"−1.5 to 0 eV": 0.3, "−0.3 to 0 eV": 0.3, "0 to 0.3 eV": 0.29, "0 to 1.5 eV": 0.28}, "shares_at_the_fermi_level_percent": {"Sn 5p": 36, "Ag 4d": 10, "Sn 5s": 9, "the rest": 44}, "states_at_the_fermi_level_per_eV_per_atom_of_its_element": {"Ag 4d": 0.045, "Sn 5s": 0.11, "Sn 5p": 0.47}}, "structure": {"cell": {"a": 3.083, "c": 9.501}, "sites": [["Ag", "1a", 0, 0, 0], ["Ag", "2h", "1/3", "2/3", 0.2367], ["Sn", "1b", 0, 0, 0.5]], "relaxed_in": "r²SCAN", "starting_structure": "a calculated one from the Alexandria database"}, "ground_state": {"method": "r²SCAN", "program": "our DFT code", "energy_above_hull_meV_per_atom": 129, "magnetic_order": "none"}, "notes_on_the_results": {"notes": ["Within 1.5 eV of the Fermi level the density of states, per eV and atom and averaged over about 0.1 eV, is highest (0.34) at −0.50 eV. Within 1.5 eV of the Fermi level it is lowest (0.22) at +1.20 eV.", "The rest of the states lies in shells that aren't named, such as most elements' outer s, or in no orbital, as between the atoms. At the Fermi level it is so large that the named shells are a poor description. Most metals' empty p shells aren't projected on, so their neighbours' counts and shares take in part of that weight.", "The remaining notes are on the crystal's structure and ground state.", "Another structure of this formula, one built by analogy in space group Cmcm, lies 110 meV per atom below the crystal.", "Another structure of this formula, a measured one (COD 9011118) in space group Pmmn, lies 108 meV per atom below the crystal."]}, "run_times": {"this_property": ["Our DFT code, r²SCAN single point with density of states (4 atoms, 676 k-points, 4,032-point k-mesh for the density of states): 16 s on 4 vCPUs (AMD EPYC)."]}}